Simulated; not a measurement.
{"conductor": "Mo (bcc)", "grain_boundary": "asymmetric 40.5° boundary (5 -14 3)/(-5 -13 6) (Σ23)", "guest": "O", "series": ["One O atom in each repeat of the asymmetric 40.5° boundary (5 -14 3)/(-5 -13 6) (Σ23) of Mo (bcc)"], "method_of_the_energies": "Plane-wave PAW DFT in our DFT code, at 0 K, without vibrations or spin–orbit coupling. The periodic cell has 288 atoms, and two boundaries about 15 Å apart, which an inversion makes alike. r²SCAN relaxed its atoms (to 0.015 eV/Å, on a coarser mesh, and without the program's test for saddles) and its third vector. The energies are single points on a mesh of 14 k-points in the whole zone, in a single layer along the normal, with a Gaussian smearing of 0.15 eV extrapolated to none, and with the search for lower electronic states on. Those in PBEsol and RPBE are on r²SCAN's structures, scaled evenly to each method's own bulk volume. The plane waves fade out smoothly around 540 eV in r²SCAN, 510 eV in PBEsol and 510 eV in RPBE. The segregation energy is the cost of moving the guest to the boundary from the perfect crystal, so a negative one favours the boundary. In the perfect crystal the guest has the lowest of 3 forms that r²SCAN relaxed, in holes that a learned potential proposed or in an atom's place. That cell is fixed, and has 144 sites and 64 k-points. Any of the host's atoms that are gained or lost count at the bulk's energy. The clean boundary has the same cutoffs and k-points.", "method_of_the_resistance": "Landauer transmission at zero bias between two semi-infinite perfect crystals, from plane-wave PAW DFT in our DFT code, in r²SCAN, PBEsol and LAK (the meta-GGA of Lebeda, Aschebrock and Kümmel), all on one structure. The junction's potential comes from a slab of 433 atoms, with about 15 Å or more of each crystal, k-points that span 38 Å or more, a Gaussian smearing of 0.1 eV and no search for lower electronic states. Each crystal's potential comes from a bulk run of its own. The plane waves fade out smoothly around 540 eV in r²SCAN, 510 eV in PBEsol and 570 eV in LAK. The conductance per area, G, is averaged over the electrons' energies at 300 K, with the atoms at rest, and is summed over 42 inequivalent k-points in r²SCAN, on a fixed mesh of 10×8. With G₁ and G₂ the perfect crystals' ballistic conductances, the specific resistance is 1/G − (1/G₁ + 1/G₂)/2, a formula that takes the arriving electrons' directions to be randomised. 1 fΩ m² is 10⁻¹⁵ Ω m². The junction is one boundary of the periodic cell, cut midway to the next on each side, and not relaxed again. The program's second, refined self-consistent run was left out.", "structure_found_by": "The clean boundary is the lowest that r²SCAN relaxed after a search on learned potentials. The learned potential PET-MAD relaxed one O atom in each of 262 of the boundary's holes, which gave 86 unlike sites that lie within 4 Å of its plane and beside a disturbed atom. This series takes that potential's three lowest, and others spread evenly over its ranks. This one was number 63 from the lowest, and r²SCAN relaxed it, with no annealing. The guests repeat with the cell.", "tests": "For three lone O and C atoms at such boundaries in Ru and Cu, finer meshes at the boundary changed the segregation energy by at most 0.025 eV (2.5%). A finer sum over k-points, with 15 Å of each crystal in place of 11, changed the added resistance by at most 3% of itself. Thicker grains weren't tested with a guest. Without one, grains about 1.7 times as thick changed the resistance by 7% in MoSi2, by 4% in Cu and by under 2% in seven other conductors. On 15 ordered grain boundaries in 11 conductors, 25 Å of each crystal in the slab changed the resistance by at most 0.5%. As a second code, SIESTA with TBtrans repeated 21 of our smaller general boundaries and faults in PBEsol, on the same structures and by the same formula. Of those, 9 had guests, and all were drawn at random. Our DFT code's whole resistance differed from SIESTA's by a median 0.9%, and by at most 19%.", "lab_check": "We found no usable measurement of what a known amount of an impurity adds to a boundary's resistance. On elemental metals' clean boundaries this method missed its lab check, as in earlier studies, since real polycrystals resisted up to several times as much. These energies haven't been compared with measurements.", "geometry": {"chosen": "At random, from the boundaries with unlike planes on the two sides that fit a small periodic cell, are turned by over 15° and lie over 10° from a symmetric one, leaving out those near Σ3 to Σ11. It stands for a general boundary, but isn't a draw from a real film's.", "lower grain": {"plane": "(5 -14 3)", "along_x": "[-1 -1 -3]"}, "upper grain": {"plane": "(-5 -13 6)", "along_x": "[-1 -1 -3]"}, "disorientation_deg": 40.5, "that_smallest_equivalent_rotation's_axis_from_the_boundary's_normal_deg": 90, "sigma": 23, "largest_strain_of_either_grain_in_the_plane_percent": 0.0, "r²SCAN_lattice_constants_A": [3.151, 3.151, 3.151]}, "doubts": ["Some of these results are doubtful; see the notes after them."], "guests_per_nm2": 0.66, "segregation_energy_eV": {"r²SCAN": -1.56, "PBEsol": -1.52, "RPBE": -1.52}, "resistance": {"r²SCAN": {"specific_resistance_fOhm_m2": 1.01, "conductance_per_fOhm_m2": 0.5455, "perfect_crystal's_ballistic_conductance_per_fOhm_m2": {"lower grain": 1.23, "upper grain": 1.21}, "percent_of_channels_reflected": {"lower grain": 55.6, "upper grain": 54.9}, "percent_that_must_reflect_for_want_of_a_channel_at_the_same_wavevector_of_this_cell": {"lower grain": 4.0, "upper grain": 3.0}, "change_in_the_resistance_on_every_other_k_point_percent": 1.6}, "PBEsol": {"specific_resistance_fOhm_m2": 0.969, "conductance_per_fOhm_m2": 0.5666, "perfect_crystal's_ballistic_conductance_per_fOhm_m2": {"lower grain": 1.26, "upper grain": 1.25}, "percent_of_channels_reflected": {"lower grain": 55.1, "upper grain": 54.6}, "percent_that_must_reflect_for_want_of_a_channel_at_the_same_wavevector_of_this_cell": {"lower grain": 4.0, "upper grain": 3.0}, "change_in_the_resistance_on_every_other_k_point_percent": 0.7}, "LAK": {"specific_resistance_fOhm_m2": 1.07, "conductance_per_fOhm_m2": 0.5204, "perfect_crystal's_ballistic_conductance_per_fOhm_m2": {"lower grain": 1.18, "upper grain": 1.16}, "percent_of_channels_reflected": {"lower grain": 56.0, "upper grain": 55.2}, "percent_that_must_reflect_for_want_of_a_channel_at_the_same_wavevector_of_this_cell": {"lower grain": 4.0, "upper grain": 3.0}, "change_in_the_resistance_on_every_other_k_point_percent": 1.6}}, "its_range_across_methods_as_percent_of_their_mean": 9.8, "resistivity_that_one_such_boundary_across_a_line_every_10_nm_would_add_uOhm_cm": {"r²SCAN": 10.1, "PBEsol": 9.69, "LAK": 10.7}, "the_clean_boundary": {"r²SCAN_energy_J_m2": 2.13, "specific_resistance_fOhm_m2": {"r²SCAN": 0.928, "PBEsol": 0.891, "LAK": 0.975}}, "added_resistance": {"fOhm_m2": {"r²SCAN": 0.085, "PBEsol": 0.077, "LAK": 0.093}, "as_percent_of_the_clean": {"r²SCAN": 9.1, "PBEsol": 8.7, "LAK": 9.6}, "agreement": "Every method has the resistance rise.", "fOhm_m2_on_every_other_k_point": {"r²SCAN": 0.091, "PBEsol": 0.081, "LAK": 0.101}}, "the_boundary": {"about": "In r²SCAN, against the perfect crystal with as many atoms. An atom is disturbed if its dozen or so nearest neighbours lie, as a root mean square, over 0.27 Å from their places on either side. Those counts, the distances and the holes are of the host's atoms alone. A guest's neighbours reach to 1.25 times its shortest bond to another element, allowing for the atoms' sizes.", "guests": [{"height_over_the_boundary's_plane_A": -1.2, "neighbours_A": [["Mo", 1.96], ["Mo", 2.0], ["Mo", 2.04], ["Mo", 2.07]], "Voronoi_volume_A3": 12.2, "Bader_charge_e": -1.21}], "the_guest_in_the_bulk": {"sort": "an added atom", "neighbours_A": [["Mo", 1.94], ["Mo", 1.94], ["Mo", 2.12], ["Mo", 2.2], ["Mo", 2.28], ["Mo", 2.42]], "Voronoi_volume_A3": 9.8, "Bader_charge_e": -1.28}, "farthest_that_a_host_atom_moved_A": 1.01, "with_the_guests": {"repeat's_area_A2": 150.6, "excess_volume_A3_per_A2": 0.29, "disturbed_atoms_per_nm2": 33.9, "thickness_of_their_layer_A": 5.7, "change_in_pairs_within_3.8_A_per_nm2": {"Mo–Mo": -10.0}, "shortest_distances_A": {"Mo–Mo": {"here": 2.46, "in_the_bulk": 2.73}}, "roomiest_hole's_distance_to_its_atoms_A": {"here": 2.34, "in_the_bulk": 1.76}}, "clean": {"repeat's_area_A2": 150.6, "excess_volume_A3_per_A2": 0.23, "disturbed_atoms_per_nm2": 34.5, "thickness_of_their_layer_A": 5.6, "change_in_pairs_within_3.8_A_per_nm2": {"Mo–Mo": -10.6}, "shortest_distances_A": {"Mo–Mo": {"here": 2.42, "in_the_bulk": 2.73}}, "roomiest_hole's_distance_to_its_atoms_A": {"here": 2.12, "in_the_bulk": 1.76}}}, "structure": {"repeat_in_the_plane_A": [[10.4499, 0.0, 0.0], [0.95, 14.4074, 0.0]], "lower_crystal": {"fills_the_heights_below_A": 0.0, "vectors_A": [[-5.225, 0.0, 0.0], [-0.95, -14.4074, 0.0], [0.475, -5.1992, 0.2078]], "atoms_A": [["Mo", 10.687, 9.803, -0.104]]}, "atoms_between_A": [["Mo", 0.714, 4.62, 0.08], ["Mo", 5.935, 4.618, 0.087], ["Mo", 2.136, 13.81, 0.318], ["Mo", 7.364, 13.81, 0.323], ["Mo", 2.61, 8.605, 0.524], ["Mo", 7.835, 8.607, 0.529], ["Mo", 3.09, 3.423, 0.714], ["Mo", 8.317, 3.426, 0.717], ["Mo", 4.513, 12.609, 0.936], ["Mo", 9.736, 12.609, 0.95], ["Mo", 10.215, 7.422, 1.162], ["Mo", 4.991, 7.418, 1.164], ["Mo", 0.239, 2.242, 1.326], ["Mo", 5.467, 2.238, 1.338], ["Mo", 1.657, 11.411, 1.569], ["Mo", 6.886, 11.416, 1.575], ["Mo", 2.137, 6.239, 1.768], ["Mo", 7.365, 6.241, 1.769], ["Mo", 2.621, 1.037, 1.944], ["Mo", 7.841, 1.035, 1.961], ["Mo", 4.028, 10.225, 2.196], ["Mo", 9.256, 10.236, 2.21], ["Mo", 4.52, 5.056, 2.395], ["Mo", 9.746, 5.061, 2.395], ["Mo", 11.164, 14.245, 2.573], ["Mo", 5.941, 14.243, 2.588], ["Mo", 6.418, 9.043, 2.845], ["Mo", 1.183, 9.042, 2.852], ["Mo", 1.668, 3.87, 2.993], ["Mo", 6.888, 3.87, 2.997], ["Mo", 3.07, 13.038, 3.203], ["Mo", 8.304, 13.045, 3.243], ["Mo", 3.552, 7.858, 3.439], ["Mo", 8.778, 7.87, 3.449], ["Mo", 9.279, 2.682, 3.612], ["Mo", 4.052, 2.675, 3.62], ["Mo", 5.444, 11.847, 3.827], ["Mo", 10.651, 11.863, 3.867], ["Mo", 0.73, 6.671, 4.089], ["Mo", 5.959, 6.669, 4.09], ["Mo", 1.191, 1.485, 4.185], ["Mo", 6.424, 1.495, 4.209], ["Mo", 2.584, 10.649, 4.466], ["Mo", 7.829, 10.686, 4.502], ["Mo", 8.303, 5.498, 4.675], ["Mo", 3.071, 5.493, 4.676], ["Mo", 3.545, 0.256, 4.794], ["Mo", 8.803, 0.271, 4.836], ["Mo", 4.98, 9.487, 5.113], ["Mo", 10.2, 9.509, 5.134], ["Mo", 5.481, 4.304, 5.302], ["Mo", 10.712, 4.301, 5.306], ["Mo", 1.629, 13.47, 5.456], ["Mo", 6.836, 13.496, 5.486], ["Mo", 7.357, 8.299, 5.815], ["Mo", 2.127, 8.298, 5.831], ["Mo", 2.644, 3.113, 5.846], ["Mo", 7.859, 3.13, 5.85], ["Mo", 3.949, 12.269, 6.105], ["Mo", 4.536, 7.124, 6.242], ["Mo", 9.758, 7.131, 6.247], ["Mo", 9.203, 12.352, 6.293], ["Mo", 10.282, 1.933, 6.471], ["Mo", 4.975, 1.87, 6.519], ["Mo", 6.319, 11.111, 6.735], ["Mo", 1.067, 11.15, 6.754], ["Mo", 2.178, 0.698, 6.943], ["Mo", 7.631, 0.83, 7.008], ["Mo", 1.6, 5.946, 7.189], ["Mo", 6.826, 5.956, 7.191], ["O", 5.771, 0.144, 7.258], ["Mo", 3.585, 9.916, 7.369], ["Mo", 8.791, 9.949, 7.4], ["Mo", 3.919, 4.658, 7.493], ["Mo", 9.17, 4.665, 7.504], ["Mo", 10.947, 13.998, 7.756], ["Mo", 5.149, 13.566, 7.903], ["Mo", 6.557, 3.315, 8.114], ["Mo", 1.393, 3.212, 8.159], ["Mo", 6.018, 9.063, 8.23], ["Mo", 0.784, 9.093, 8.26], ["Mo", 3.947, 7.172, 8.65], ["Mo", 9.218, 7.159, 8.661], ["Mo", 2.312, 12.191, 8.75], ["Mo", 7.374, 11.975, 8.942], ["Mo", 9.098, 2.363, 9.174], ["Mo", 3.898, 2.368, 9.229], ["Mo", 8.613, 14.327, 9.296], ["Mo", 2.321, 0.137, 9.373], ["Mo", 10.589, 4.774, 9.691], ["Mo", 5.348, 4.785, 9.705], ["Mo", 9.793, 11.543, 9.849], ["Mo", 6.707, 7.024, 9.872], ["Mo", 1.483, 7.014, 9.886], ["Mo", 3.047, 9.288, 9.94], ["Mo", 8.266, 9.251, 9.974], ["Mo", 4.526, 11.619, 9.983], ["Mo", 11.01, 13.906, 10.402], ["Mo", 5.844, 13.948, 10.461], ["Mo", 6.271, 1.885, 10.555], ["Mo", 0.995, 1.93, 10.604], ["Mo", 7.765, 4.198, 10.713], ["Mo", 2.552, 4.197, 10.734], ["Mo", 3.919, 6.496, 11.144], ["Mo", 9.149, 6.486, 11.148], ["Mo", 10.594, 8.811, 11.185], ["Mo", 5.356, 8.807, 11.185], ["Mo", 1.605, 11.104, 11.262], ["Mo", 6.832, 11.08, 11.325], ["Mo", 8.227, 13.404, 11.622], ["Mo", 2.99, 13.416, 11.628], ["Mo", 8.65, 1.376, 11.801], ["Mo", 3.453, 1.395, 11.84], ["Mo", 10.097, 3.667, 12.06], ["Mo", 4.883, 3.661, 12.065], ["Mo", 6.322, 6.0, 12.32], ["Mo", 1.095, 5.998, 12.327], ["Mo", 2.515, 8.333, 12.478], ["Mo", 7.743, 8.318, 12.485], ["Mo", 3.962, 10.632, 12.596], ["Mo", 9.203, 10.62, 12.598], ["Mo", 10.592, 12.912, 12.795], ["Mo", 5.371, 12.928, 12.821], ["Mo", 0.6, 0.854, 13.054], ["Mo", 5.839, 0.86, 13.06], ["Mo", 7.259, 3.174, 13.262], ["Mo", 2.033, 3.18, 13.278], ["Mo", 8.686, 5.484, 13.533], ["Mo", 3.462, 5.488, 13.535], ["Mo", 4.89, 7.826, 13.731], ["Mo", 10.121, 7.822, 13.735], ["Mo", 1.093, 10.12, 13.867], ["Mo", 6.317, 10.118, 13.88], ["Mo", 2.514, 12.419, 14.06], ["Mo", 7.744, 12.42, 14.061], ["Mo", 8.215, 0.351, 14.284], ["Mo", 2.99, 0.36, 14.292], ["Mo", 9.637, 2.666, 14.525], ["Mo", 4.413, 2.673, 14.536], ["Mo", 5.841, 4.99, 14.768], ["Mo", 0.619, 4.993, 14.775], ["Mo", 7.273, 7.312, 14.981], ["Mo", 2.045, 7.32, 14.982], ["Mo", 3.461, 9.622, 15.144], ["Mo", 8.692, 9.616, 15.151]], "upper_crystal": {"fills_the_heights_above_A": 15.251, "vectors_A": [[-5.225, 0.0, 0.0], [-0.95, -14.4074, 0.0], [1.425, 2.3177, 0.2078]], "atoms_A": [["Mo", 8.689, 9.619, 15.147]]}}, "notes_on_the_results": {"doubts": ["The guest moved by 1.1 Å from the potential's site, and may now be at another of this series."]}, "run_times": ["relaxations of the guest in the boundary's holes, on the learned potential PET-MAD (288 atoms): 1,508 s on 32 vCPUs (AMD EPYC).", "r²SCAN relaxation of the boundary with its guest, in our DFT code (288 atoms): 44 s on one H200.", "r²SCAN single points of the grains' perfect crystals, in our DFT code, 2 runs (1 atoms): 8 to 12 s each on one H200.", "r²SCAN relaxation of the clean boundary, in our DFT code (286 atoms): 16 s on one H200.", "relaxations of the guest in the perfect crystal's holes, on the learned potential PET-MAD (145 atoms): 72 s on 32 vCPUs (AMD EPYC).", "r²SCAN relaxation of the guest in the perfect crystal, in our DFT code, 3 runs (144 to 145 atoms): 22 to 33 s each on one H200.", "r²SCAN single point of the perfect supercell, in our DFT code, 2 runs (144 atoms): 8 to 79 s each on one H200.", "r²SCAN single point of the guest in the perfect crystal, in our DFT code (145 atoms): 90 s on one H200.", "PBEsol relaxation of the bulk, in our DFT code (1 atoms): 7 s on 16 vCPUs (AMD EPYC).", "PBEsol single point of the guest in the perfect crystal, in our DFT code (145 atoms): 57 s on one H200.", "PBEsol single point of the perfect supercell, in our DFT code (144 atoms): 38 s on one H200.", "RPBE relaxation of the bulk, in our DFT code (1 atoms): 9 s on 16 vCPUs (AMD EPYC).", "RPBE single point of the guest in the perfect crystal, in our DFT code (145 atoms): 58 s on one H200.", "RPBE single point of the perfect supercell, in our DFT code (144 atoms): 38 s on one H200.", "r²SCAN single point of the bicrystal with its guests, in our DFT code (288 atoms): 177 s on one H200.", "PBEsol single point of the bicrystal with its guests, in our DFT code (288 atoms): 81 s on one H200.", "PBEsol single points of the grains' perfect crystals, in our DFT code (1 atoms): 18 s on one H200.", "RPBE single point of the bicrystal with its guests, in our DFT code (288 atoms): 95 s on one H200.", "RPBE single points of the grains' perfect crystals, in our DFT code (1 atoms): 10 s on one H200.", "r²SCAN single point of the bicrystal, in our DFT code (286 atoms): 163 s on one H200.", "PBEsol single point of the bicrystal, in our DFT code (286 atoms): 86 s on one H200.", "RPBE single point of the bicrystal, in our DFT code (286 atoms): 91 s on one H200.", "r²SCAN transmission in our DFT code, 2 runs (432 to 433 atoms): 532 to 554 s each on one H200.", "PBEsol transmission in our DFT code, 2 runs (432 to 433 atoms): 505 to 567 s each on one H200.", "LAK transmission in our DFT code, 2 runs (432 to 433 atoms): 610 to 611 s each on one H200.", "r²SCAN relaxation of the boundary with its guests taken out again, in our DFT code (286 atoms): 40 s on one H200."]}